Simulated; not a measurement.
{"formula": "Hf4MoPd3", "space_group": "P4/mmm", "property": "orbital make-up of the electronic states", "method": {"name": "r²SCAN, with Löwdin's projections of the states", "program": "our DFT code", "known_error": "In our tests on 61 crystals, our DFT code and VASP agreed within 0.05 eV on a centre and 1 point on a share nine times in ten, but another choice of orbitals often changes a share by 10 to 60% of itself, and typically moves a centre by 0.1 eV, or by 0.3 for an early metal's d and 0.7 for a metal's p."}, "notes": ["Our DFT code projects the states on free atoms' orbitals, made orthogonal by Löwdin's method, and our own script averages over energy, so counts and shares are approximate.", "A shell's centre is the mean energy of the middle 80% of its filled states, over all its element's atoms, and its marks are the means around their 10% and 90% points. Its count includes its share of the bonds, so a formally empty shell has one too.", "Energies are from the Fermi level, and states are counted down to −12 eV, or −17 for Hf 5d and Mo 4d. A shell may have gaps between its marks, so its centre is a mean and needn't be a level. Weight in a distant band can pull a mark far out, and the centre too.", "Densities of states are of both spins, and are converged to about 5%, except beside narrow peaks and in dips. Those at the Fermi level are averaged over about 0.1 eV, so beside a steep edge they take in its tail.", "The rest of the states lies in shells that aren't named, such as most elements' outer s, or in no orbital, as between the atoms. Most metals' empty p shells aren't projected on, so their neighbours' counts and shares take in part of that weight.", "These states are calculated without spin–orbit coupling, which would split Hf 5d."], "values": {"filled_shells": {"Hf 5d": {"electrons_per_atom": 2.9, "centre_eV": -2.46, "lower_mark_eV": -4.9, "upper_mark_eV": -0.3}, "Mo 4d": {"electrons_per_atom": 5.5, "centre_eV": -1.68, "lower_mark_eV": -3.5, "upper_mark_eV": -0.5}, "Pd 4d": {"electrons_per_atom": 9.2, "centre_eV": -3.99, "lower_mark_eV": -5.0, "upper_mark_eV": -2.4}}, "states_at_the_fermi_level_per_eV_per_atom": 0.84, "mean_states_per_eV_per_atom_in_ranges_from_the_fermi_level": {"−1.5 to 0 eV": 0.82, "−0.3 to 0 eV": 0.8, "0 to 0.3 eV": 0.84, "0 to 1.5 eV": 0.83}, "shares_at_the_fermi_level_percent": {"Hf 5d": 56, "Mo 4d": 15, "Pd 4d": 13, "the rest": 16}, "states_at_the_fermi_level_per_eV_per_atom_of_its_element": {"Hf 5d": 0.94, "Mo 4d": 0.99, "Pd 4d": 0.29}}, "structure": {"cell": {"a": 3.302, "c": 13.295}, "sites": [["Hf", "2g", 0, 0, 0.1193], ["Hf", "2g", 0, 0, 0.3744], ["Mo", "1c", 0.5, 0.5, 0], ["Pd", "1d", 0.5, 0.5, 0.5], ["Pd", "2h", 0.5, 0.5, 0.2507]], "relaxed_in": "r²SCAN", "starting_structure": "a calculated one from the Alexandria database"}, "ground_state": {"method": "r²SCAN", "program": "our DFT code", "energy_above_hull_meV_per_atom": 58, "magnetic_order": "none"}, "notes_on_the_results": {"notes": ["Within 1.5 eV of the Fermi level the density of states, per eV and atom and averaged over about 0.1 eV, is highest (1.02) at +0.55 eV. Within 1.5 eV of the Fermi level it is lowest (0.58) at +1.15 eV."]}, "run_times": {"this_property": ["Our DFT code, r²SCAN single point with density of states (8 atoms, 363 k-points, 2,000-point k-mesh for the density of states): 14 s on 16 vCPUs (AMD EPYC)."]}}